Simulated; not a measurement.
{"step": "H in a bond of the channel → H on the interface's O, in a cell of charge +1", "site": "one of the stack's own O atoms", "place": "1.0 Å into the amorphous SiO₂ from interface 2, Si(110) under SiO₂", "stack": "SiO₂ on Si(110)", "series": ["a proton that crosses the interface in a stack of SiO₂ on Si(110)"], "model": "The clean cell has 231 atoms and is 10.9 × 11.5 Å in the plane. It repeats 19 Å of Si and 12 Å of amorphous SiO₂, with no vacuum. In the plane the Si has r²SCAN's lattice constant (a = 5.444 Å). The film is one small, fully bonded network of about 2.3 g/cm³, which stands in for the glass. The channel's atoms with one, two and three bonds to O number 10, 1 and 0 at interface 1, and 10, 0 and 0 at interface 2. The cell is one of 48 networks that were annealed by switching bonds under a model of springs, with six H atoms on chosen sorts of site. The learned potential PET-MAD relaxed the lowest, and r²SCAN chose among eight for a low energy, a clean gap, a small field in the channel and a usual density. The cell was aged until 47 anneals and pushes with PET-MAD proposed nothing that r²SCAN put 0.01 eV lower. r²SCAN then relaxed its atoms and its period. A real interface has many local structures, and this is only one.", "method": "Plane-wave PAW DFT in our DFT code, with waves that fade out about a cutoff of 510 eV and end at 561, the one k-point (¼, ¼, ¼) and 0.01 eV of Gaussian smearing. A model of springs sketched routes for this step, with its possible partners and the sides from which they meet. A learned potential followed those, and proposed 3 routes. The meta-GGA r²SCAN took a single point at each one's top, and relaxed the ends of each, with all atoms free in a fixed lattice. It ran a climbing-image nudged elastic band of five inner images on 2 of them, and the one with about the lowest top is given, with a preference for the named bonds and for low ends. The screened hybrid HSE06 then relaxed that route's ends and band again. The values in the double range-separated hybrid HISS are single points on HSE06's structures. A charge's periodic images are removed by this study's own solution of Komsa and Pasquarello's model for layered dielectrics. A band edge is the bulk's in the same functional, lined up by the potential in its layer. Every functional's start, top and end were solved with a search for lower electronic states. This is one step at one site of one model, and another mechanism can be lower. The energies have no vibrations, tunnelling or temperature.", "known_errors": "Against 10 measured activation energies of H₂'s reaction with dangling bonds and of the H's loss, with zero-point terms, HSE06 was 0.35 eV off on average (16% of their size). That missed our marks, but beat predicting no change between like cases. The others' mean misses were: HISS 0.36 eV (17%), r²SCAN 0.39 eV (18%). At the Si and Ge of a channel, its barriers counted from H₂ in the gas were on average 0.33 eV too low (21%), and its energies to free an H atom 0.48 eV too high (18%). Some of the measured barriers count from H₂ dissolved in the oxide, which could move that first error by 0.1 eV (6%) either way. Those are all in Si, SiGe, SiC or SiO₂, and no other material's, passivant's or step's energy was checked. In 162 cases drawn at random, a wider search from another seed found a top over 0.1 eV lower in r²SCAN for 11, by up to 1.05 eV (65% of its barrier). In 124 cases, VASP's r²SCAN barrier on the same structures differed by 0.01 eV on average (0.9%).", "notes": ["In HSE06 an atom over 5 Å away moves by over 0.4 Å between the ends, so the energies may include a change in the stack itself."], "conventions": "The reaction energy is the end's less the start's. Each is this route's own local minimum, with the reactants or the products side by side, and their lowest form can lie well under it. Atoms keep their numbers in the clean stack, but for added ones and the site's own H, which follow those, and z runs across the layers. Each near atom is given in one periodic image, so a bond may cross the cell's edge. An IAO charge is an atom's charge in our DFT code's intrinsic atomic orbitals. This thin cell's gap is wider than the bulk's, so it can hold a carrier on atoms that it would leave in a thick layer.", "bonds_in_HSE06": {"broken": ["Si5–H232", "Si6–H232"], "formed": ["Si5–Si6", "O231–H232"]}, "barrier_eV": {"HSE06": 1.55, "HISS": 1.76, "r²SCAN": 1.55}, "reverse_barrier_eV": {"HSE06": 1.7, "HISS": 1.89, "r²SCAN": 1.55}, "reaction_energy_eV": {"HSE06": -0.14, "HISS": -0.13, "r²SCAN": 0.0}, "agreement_of_the_functionals": {"spread_of_the_barrier": "0.21 eV, or 14% of HSE06's barrier", "all_give_the_reaction_energy_one_sign": true}, "paths": {"HSE06": {"distance_along_it_angstrom": [0.0, 0.74, 1.74, 2.61, 3.69, 3.97, 5.06], "uncorrected_energy_eV": [0.0, 0.0, 0.31, 1.55, 0.07, -0.01, -0.17], "lengths_angstrom": {"Si5–Si6": [3.05, 3.12, 2.97, 2.53, 2.35, 2.34, 2.36], "Si5–H232": [1.59, 1.58, 1.61, 1.7, 2.34, 2.41, 2.51], "Si6–H232": [1.61, 1.6, 1.57, 1.82, 2.84, 3.01, 3.75], "O231–H232": [2.52, 2.49, 2.12, 1.33, 0.97, 0.97, 0.97]}}, "r²SCAN": {"distance_along_it_angstrom": [0.0, 0.71, 1.46, 2.3, 3.13, 3.83, 4.68], "uncorrected_energy_eV": [0.0, 0.06, 0.38, 1.54, 0.37, 0.05, -0.03], "lengths_angstrom": {"Si5–Si6": [3.06, 3.14, 2.91, 2.51, 2.36, 2.34, 2.35], "Si5–H232": [1.59, 1.58, 1.63, 1.73, 2.26, 2.45, 2.52], "Si6–H232": [1.6, 1.59, 1.56, 1.83, 2.61, 3.22, 3.78], "O231–H232": [2.51, 2.41, 2.1, 1.34, 0.97, 0.98, 0.98]}}}, "hydrogen's_vibrations_in_r²SCAN": {"moving_atoms_with_all_others_held": ["H232"], "harmonic_modes_per_cm": {"start": [543, 900, 2007], "top": ["1276i", 799, 1479], "end": [273, 1061, 3470]}, "zero_point_energy_to_add_eV": {"barrier": {"H": -0.073, "D": -0.051}, "reverse_barrier": {"H": -0.157, "D": -0.111}, "reaction_energy": {"H": 0.084, "D": 0.059}}}, "rates": {"about": "Estimates as (kT/h) exp(−barrier/kT), with any zero-point term above, and with no entropy or tunnelling. They are for atoms that already lie as at that end, so the supply of a reactant isn't in them. A barrier under 0.15 eV has none, nor has a path with no top between its ends, or an end that is held or that lies over a dip. The isotope ratio is from the harmonic partition functions of the modes above. An error of 0.1 eV is a factor of 18 at 125 °C, and of 6 at 400 °C.", "forward at 125 °C": {"log10_per_second": {"HSE06": -5.8, "HISS": -8.4, "r²SCAN": -5.8}, "spread_in_decades": 2.6, "rate_over_that_with_D_for_every_moving_H": 2.1}, "forward at 400 °C": {"log10_per_second": {"HSE06": 2.1, "HISS": 0.5, "r²SCAN": 2.1}, "spread_in_decades": 1.6, "rate_over_that_with_D_for_every_moving_H": 1.7}, "reverse at 125 °C": {"log10_per_second": {"HSE06": -6.6, "HISS": -9.0, "r²SCAN": -4.7}, "spread_in_decades": 4.3, "rate_over_that_with_D_for_every_moving_H": 4.5}, "reverse at 400 °C": {"log10_per_second": {"HSE06": 1.6, "HISS": 0.2, "r²SCAN": 2.7}, "spread_in_decades": 2.5, "rate_over_that_with_D_for_every_moving_H": 2.6}}, "electrons_in_HSE06": {"gap of Si, eV": 1.13, "start": {"iao_charges": {"H232": -0.16, "Si5": 0.77, "Si6": 0.75, "O231": -0.88}}, "top": {"iao_charges": {"H232": 0.24, "Si5": 0.52, "Si6": 0.47, "O231": -0.82}, "localised orbitals over the valence edge of Si": [{"eV": 1.03, "spin": "both", "filling": 0.0, "largest_shares": {"Si5": 0.17, "H232": 0.12, "Si6": 0.07, "O231": 0.05}}]}, "end": {"iao_charges": {"H232": 0.44, "Si5": 0.35, "Si6": 0.51, "O231": -0.73}}}, "ends_in_HSE06": {"start": [{"atom": "H232", "bonds_angstrom": {"Si5": 1.589, "Si6": 1.605}, "bond_angles_degrees": [145.9]}, {"atom": "Si5", "bonds_angstrom": {"H232": 1.589, "O231": 1.631, "Si2": 2.324, "Si16": 2.367}, "bond_angles_degrees": [93.2, 97.2, 103.2, 112.8, 113.5, 127.7]}, {"atom": "Si6", "bonds_angstrom": {"H232": 1.605, "O219": 1.621, "Si15": 2.3, "Si11": 2.313}, "bond_angles_degrees": [88.4, 104.3, 110.8, 111.1, 119.1, 119.2]}, {"atom": "O231", "bonds_angstrom": {"Si5": 1.631, "Si145": 1.653}, "bond_angles_degrees": [128.6]}], "end": [{"atom": "H232", "bonds_angstrom": {"O231": 0.973}}, {"atom": "Si5", "bonds_angstrom": {"O231": 1.866, "Si2": 2.345, "Si6": 2.356, "Si16": 2.376}, "bond_angles_degrees": [99.5, 103.5, 108.8, 111.8, 115.3, 117.6]}, {"atom": "Si6", "bonds_angstrom": {"O219": 1.663, "Si15": 2.314, "Si11": 2.33, "Si5": 2.356}, "bond_angles_degrees": [107.0, 107.6, 107.9, 110.6, 111.1, 112.5]}, {"atom": "O231", "bonds_angstrom": {"H232": 0.973, "Si145": 1.743, "Si5": 1.866}, "bond_angles_degrees": [115.7, 120.6, 123.7]}]}, "near_atoms_in_HSE06_angstrom": {"start": {"H232": [-0.81, 0.45, 1.36], "O231": [0.55, 1.1, -0.66], "Si5": [0.27, 1.52, 0.9], "Si6": [-1.42, -1.01, 1.13], "O219": [-2.2, -0.9, -0.29], "Si145": [-0.26, 1.58, -2.01], "O188": [1.09, -2.41, -0.34], "O218": [-1.78, 1.07, -1.92], "Si11": [0.26, -2.6, 1.05], "Si135": [-2.93, 0.29, -1.12], "Si16": [1.73, 1.28, 2.74], "O212": [2.15, -1.3, -2.46], "O164": [0.41, 1.01, -3.36], "Si2": [-1.2, 3.3, 1.1], "O185": [-0.3, 3.17, -2.02], "H125": [-2.12, 3.24, -0.06], "O216": [3.84, -0.47, -0.63], "O173": [-3.7, 1.23, -0.08], "Si15": [-2.62, -0.75, 3.08], "O213": [2.76, 1.8, -2.82], "Si152": [3.72, -1.23, -2.06], "Si149": [1.73, 1.64, -4.07], "Si12": [-1.18, -4.44, 1.11], "O221": [3.72, 3.06, -0.66], "H124": [-4.17, -2.64, -0.15], "Si14": [-3.82, 1.26, 3.04], "Si148": [3.96, 2.67, -2.21], "Si19": [-3.93, -2.67, 2.98]}, "top, those over 0.1 Å from the start": {"H232": [0.0, 0.0, 0.0], "Si5": [0.07, 1.36, 1.02], "Si6": [-1.25, -0.8, 1.06], "Si15": [-2.48, -0.65, 3.04], "Si19": [-3.84, -2.58, 2.93]}, "end, those over 0.1 Å from the start": {"H232": [1.51, 0.72, -0.95], "O231": [0.64, 1.1, -0.74], "Si5": [0.04, 1.2, 1.03], "Si6": [-1.25, -0.77, 1.1], "Si145": [-0.31, 1.61, -2.11], "Si2": [-1.18, 3.2, 1.09], "Si15": [-2.52, -0.7, 3.04]}}, "other_routes_in_r²SCAN": ["Its top lies 0.11 eV over the given one's."], "run_times": ["r²SCAN relaxation in our DFT code (231 atoms): 48 s on 16 vCPUs (AMD EPYC).", "r²SCAN single point with a search for lower states in our DFT code, 4 runs (231 to 232 atoms): 91 to 273 s each on 16 vCPUs (AMD EPYC, Intel Xeon).", "sketches of the reaction's routes from a model of springs: 6 s on 2 vCPUs (AMD EPYC).", "searches for saddles and their ends with a learned potential, and not DFT (232 atoms): 23 s on one shared H100.", "r²SCAN single point in our DFT code, 3 runs (232 atoms): 41 to 229 s each on 16 vCPUs (AMD EPYC, Intel Xeon).", "r²SCAN relaxation of a reaction's end in our DFT code, 6 runs (232 atoms): 64 to 100 s each on 16 vCPUs (AMD EPYC, Intel Xeon).", "r²SCAN elastic band in our DFT code, 2 runs (232 atoms): 537 to 1,735 s each on 16 vCPUs (AMD EPYC, Intel Xeon).", "HSE06 relaxation in our DFT code (231 atoms): 241 s on 16 vCPUs (AMD EPYC).", "HSE06 single point with a search for lower states in our DFT code (231 atoms): 36 s on one H100.", "HSE06 relaxation of a reaction's end in our DFT code, 2 runs (232 atoms): 429 to 445 s each on 16 vCPUs (AMD EPYC, Intel Xeon).", "HSE06 elastic band in our DFT code (232 atoms): 1,679 s on 32 vCPUs (AMD EPYC).", "HSE06 single point with a search for lower states in our DFT code, 3 runs (232 atoms): 444 to 1,028 s each on 32 vCPUs (AMD EPYC, Intel Xeon).", "HISS single point with a search for lower states in our DFT code, 3 runs (232 atoms): 462 to 605 s each on 32 vCPUs (AMD EPYC).", "HISS single point with a search for lower states in our DFT code (231 atoms): 59 s on one H100.", "r²SCAN displacements of hydrogen in our DFT code, 3 runs (232 atoms): 125 to 177 s each on 16 vCPUs (AMD EPYC, Intel Xeon)."]}